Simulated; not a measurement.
{"formula": "V2MoCr8", "space_group": "C2/m", "property": "altermagnetism and spin splitting", "method": {"name": "r²SCAN", "program": "dft", "known_error": "Its classing of a given order agreed with a second analysis for all 137 antiferromagnets in our tests, so it is as sure as the calculated order and structure."}, "notes": ["The remaining notes are on the crystal's structure and ground state.", "r²SCAN puts the magnetic metals Cr, Fe and Co too low in energy beside many of their compounds, so one that has been made can seem unstable, most of all where that element is among its competing phases.", "r²SCAN can give a metal moments that are too large, or that the real one lacks, and can choose the wrong order."], "structure": {"cell": {"a": 15.218, "b": 2.956, "c": 6.694, "beta": 105.47}, "sites": [["V", "4i", 0.2726, 0, 0.362], ["Mo", "2a", 0, 0, 0], ["Cr", "4i", 0.0909, 0, 0.4574], ["Cr", "4i", 0.1828, 0, 0.9088], ["Cr", "4i", 0.3635, 0, 0.819], ["Cr", "4i", 0.455, 0, 0.2749]], "relaxed_in": "r²SCAN", "starting_structure": "a calculated one from the Alexandria database"}, "values": {"is_altermagnet": false, "largest_spin_moment_within_a_sphere_μB": 2.37}, "ground_state": {"method": "r²SCAN", "program": "dft", "energy_above_hull_meV_per_atom": 86, "magnetic_order": "antiferromagnetic"}, "notes_on_the_results": {"notes": ["In the calculated order, spins are opposed in all of the Cr2–Cr2 pairs at 2.55 Å and in all of the Cr1–Cr4 pairs at 2.56 Å. An element's sites are numbered as they come in the structure. The real crystal's pattern can be another.", "It isn't an altermagnet, since a translation takes one spin's atoms to the other's, which makes the two spins' bands the same at every k-point. None of the orders that were searched is one."]}}